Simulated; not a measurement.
{"series": "Guests put into the same voids of amorphous Ta₂N, in which only the guest changes", "guest": "Rh", "host": "amorphous Ta₂N", "what": "One extra Rh atom, put in turn into each cell's roomiest void and the roomiest that lies 4.5 Å or more from that, and the lowest way that was found out of the place in which it comes to rest. That can be the site of a host atom, which it has pushed away. These are single hops, often uphill or with neighbours moving too, and not a path across the film.", "method": "Plane-wave PAW DFT in our DFT code, in neutral cells at the host's own lattice, with a Gaussian smearing of 0.1 eV and no vibrational terms. r²SCAN relaxed the atoms to about 0.025 eV/Å, and ran climbing-image elastic bands to 0.06, at the one k-point (¼, ¼, ¼) and without the program's default test that a top has only one unstable direction. Its energies are single points with a search for lower electronic states, on a shifted 2×2×2 mesh, with a smooth cutoff centred on 510 eV, and are extrapolated to no smearing. PBEsol and RPBE have the same structures, scaled to the host's volume in that functional, with no relaxation or search of their own, so a very low barrier can come out negative. They start from r²SCAN's state, or for a foreign guest from V to Ni afresh, with a moment on it.", "search": "The learned potential PET-MAD-S 1.6 let the guest fall, up to six times, to any lower state that it found within 2 Å or behind a barrier under 0.3 eV. It then pulled it in up to 16 directions until it rested in a well 2 Å or more away, and relaxed up to six of those paths. r²SCAN ran up to four of the lowest. From r²SCAN's start, another learned potential then made bands to up to 32 points around the guest, and r²SCAN ran up to three of the lowest. Where r²SCAN met a lower start, both searches proposed again from there, for up to six rounds in all. r²SCAN's lowest band from the last start that moves the guest 1.8 Å or more is given, with any that ends in a well preferred. In 1 of the voids a like guest's result pointed to a much lower path or site, so its path, or its whole structure with this guest in its place, was tried too, with more rounds from any lower start. ", "definitions": "The solution energy is the cell's with the guest, less the host's and that of an atom of the guest's element. Where the host relaxed to a lower state once the guest was taken out, that state is the reference (host_settled_by_eV). The barrier is the path's top over its start, and the top over the element is the sum of those two. Any settling of the glass along the path counts in its top and end. Where the guest's resting place includes the chief moves of a still lower state, which the same cell reached once a guest was taken out in another run, that one is the reference (host_settled_in_another_run_by_eV). An element's reference is its crystal, relaxed in each functional: face-centred cubic Rh. A rate is (kT/h) exp(−barrier/kT), with that prefactor assumed, for a guest that is already at the start. It ignores the hop back, and so is no rate of diffusion. Neighbours lie within 0.45 Å of the sum of the two covalent radii. Charges and volumes are Bader's, and are null where the program warned of unstable basins at or beside the guest, and for Be, whose charges proved erratic. Moments are Hirshfeld's, and in a host that is otherwise no magnet a small one on the cell alone may be an artefact. atoms_near lists those within 3.6 Å of the guest, by their x, y and z from it in Å. band is at the one k-point, and gives each image's distance of the guest from its start in Å, and its energy in eV. Of the other bands, an unfinished one was usually stopped as too high, so its top is no saddle, and one to no well ends under 0.05 eV below its top. band's_warnings are the program's own codes. estimated_change_at_a_relaxed_volume_eV comes from the pressures and the bulk modulus, and isn't included in any value.", "lab_check": "This missed its check. It rests on three loose measurements of Cu's activation energy, with a mark of 25% on average. The last probably includes the energy of solution, and our mean top over the element is 58% under it. We found no value that we could use for amorphous Ta–N, Ta–Si–N, Ti–Si–N, W–N or a carbide. In 32 scored cases in metallic glasses the same barrier was on average 53% off, and too low in all. So these single hops' barriers and rates shouldn't be taken for those of long-range diffusion. No solution energy was checked.", "known_errors": "Sites differ, so in nitrides and carbides a case's mean solution energy has a standard error of about 0.24 eV (34% of its typical size), and its mean barrier one of 0.23 eV (18%). In other hosts those are 0.16 eV (26%) and 0.18 eV (16%). A missed path leaves a barrier too high, and a missed site leaves a solution energy too high and usually its barrier too low. A settling of the glass that no run exposed counts as binding, and leaves a solution energy too low. The later rounds of the search lowered the first round's top by over 0.1 eV in 161 of 791 voids. In 5% of hops the motion across the top is chiefly the host's, so the barrier of the guest's own step may differ. In 15 cases, a search twice as hard from another seed moved 90 solution energies by a mean of 0.24 eV (31% of their mean size): 22 down and 14 up by over 0.1 eV, and at worst by 2.0. It moved 88 barriers by a mean of 0.29 eV (22% of their mean size): 22 down and 24 up by over 0.1 eV, and at worst by 2.5. It moved those 15 cases' mean barriers by a mean of 0.16 eV (12% of their mean size). Going from the one k-point to the mesh moved 1309 barriers of voids and vacancies by a mean of 0.05 eV (5% of their mean size), and a 3×3×3 mesh then moved 16 voids' barriers by a mean of 0.02 eV (1% of their mean size). VASP's r²SCAN, on the same structures, differed from 23 barriers by a mean of 0.005 eV (0.5% of their mean size). The test of a top's order left 13 voids' barriers unchanged, 12 of them in metallic glasses. Three more, in trial cells of nitrides, gave no comparison, as the repeat found a lower start. No larger cell was tried.", "the_host": {"cells": "3 periodic cells with no surface, chosen from four or five for a low energy and no strong Bragg peak, though so small a cell can be partly ordered or demixed. Learned potentials quenched them from the melt (NEP89, under 1 GPa, at about 600 K/ps; PET-MAD-S 1.6 at about 3000 K/ps), with springs to keep hot anions from pairing. The learned PET-MAD-S 1.6 annealed each briefly and kept whichever of 460 or more local disturbances, swaps of unlike atoms among them, lowered it, and r²SCAN relaxed it to about zero stress. Such a glass can still settle further, and a deposited film can be more porous, less pure or crystalline.", "atoms_in_a_cell": {"N": 36, "Ta": 72}, "in_r²SCAN_without_spin": {"density_g_cm3": 14.87, "one_cell's_rough_bulk_modulus_GPa": 240, "states_at_the_Fermi_level_per_eV_and_atom": 0.42, "mean_Bader_charges_e": {"N": -1.76, "Ta": 0.88}}}, "over_the_voids": {"solution_energy_eV": {"count": 6, "mean": {"PBEsol": -0.89, "RPBE": -0.71}, "r²SCAN's_range": [-2.07], "r²SCAN's_standard_error": 0.33, "methods'_agreement_beyond_0.05_eV": {"on_each_member's_sign": {"agree": 5, "disagree": 0, "too_close_to_tell": 1}, "on_each_pair's_order": {"agree": 15, "disagree": 0}}}, "barrier_eV": {"count": 6, "mean": {"r²SCAN": 1.68, "PBEsol": 1.67, "RPBE": 1.56}, "r²SCAN's_range": [2.56], "r²SCAN's_standard_error": 0.25, "methods'_agreement_beyond_0.05_eV": {"on_each_member's_sign": {"agree": 6, "disagree": 0}, "on_each_pair's_order": {"agree": 14, "disagree": 0, "too_close_to_tell": 1}}}, "top_over_the_element_eV": {"count": 6, "mean": {"r²SCAN": 0.87, "PBEsol": 0.78, "RPBE": 0.86}, "r²SCAN's_range": [-0.01, 1.67], "r²SCAN's_standard_error": 0.24, "methods'_agreement_beyond_0.05_eV": {"on_each_member's_sign": {"agree": 5, "disagree": 1}, "on_each_pair's_order": {"agree": 15, "disagree": 0}}}}, "voids": [{"cell": 1, "barrier_eV": {"PBEsol": 1.59, "RPBE": 1.5}, "end_over_start_eV": {"PBEsol": 1.17, "RPBE": 1.14}, "barrier_in_VASP_on_the_same_structures_eV": {"r²SCAN": 1.57}, "log10_of_the_hop's_rate_per_s": {"100 °C": {"r²SCAN": -8.3, "PBEsol": -8.6, "RPBE": -7.4, "spread": 1.2}, "400 °C": {"r²SCAN": 1.4, "PBEsol": 1.2, "RPBE": 1.9, "spread": 0.7}}, "in_r²SCAN": {"start's_distance_from_the_void_Å": 0.8, "at_the_start": {"neighbours": {"Ta": {"count": 9, "shortest_Å": 2.46, "mean_Å": 2.85}}, "charge_e": -1.36, "volume_Å³": 20.5, "moment_μB": 0.0}, "host_atoms_displaced_over_1_Å_at_the_start": {"N": 1}, "rise_in_the_cell's_pressure_on_insertion_GPa": 1.35, "estimated_change_at_a_relaxed_volume_eV": {"solution_energy": -0.04, "barrier": -0.03}, "at_the_top": {"neighbours": {"N": {"count": 1, "shortest_Å": 2.38, "mean_Å": 2.38}, "Ta": {"count": 8, "shortest_Å": 2.37, "mean_Å": 2.77}}, "charge_e": -1.16, "volume_Å³": 19.5, "moment_μB": 0.0, "atoms_near": "Ta -0.13 -2.24 0.74; N 0.85 1.84 -1.26; Ta -1.20 1.99 -0.74; Ta 2.21 -0.61 -0.94; Ta 1.79 1.80 0.99; Ta -2.25 -1.29 -1.20; Ta 0.59 -0.32 2.80; N 2.25 -1.94 0.61; N -0.09 3.07 0.84; Ta -0.97 1.95 2.32; Ta 0.13 -2.05 -2.46; N -2.80 0.81 -1.50; N -2.57 2.26 0.94"}, "moving_most_across_the_top": "the guest", "at_the_end": {"neighbours": {"N": {"count": 2, "shortest_Å": 2.08, "mean_Å": 2.12}, "Ta": {"count": 9, "shortest_Å": 2.47, "mean_Å": 2.83}}, "charge_e": -0.87, "volume_Å³": 16.7, "moment_μB": 0.0}, "jump_Å": 3.67, "neighbours_left_behind": 6, "other_atoms_that_moved_over_1_Å": [], "band": [[0.0, 0.0], [0.2, 0.07], [1.1, 1.29], [1.8, 1.67], [1.9, 1.63], [2.1, 1.47], [2.7, 0.69], [2.9, 0.63], [2.9, 1.0], [3.1, 1.36], [3.7, 1.28]], "band's_warnings": ["neb_end_point"], "other_bands'_tops_eV": ["1.67", "2.01 (unfinished)", "2.32 (unfinished)"], "moved_with_spin": false, "rise_in_the_cell's_pressure_from_start_to_top_GPa": 0.5}}, {"cell": 1, "solution_energy_eV": {"r²SCAN": -1.23, "PBEsol": -1.38, "RPBE": -1.06}, "barrier_eV": {"r²SCAN": 1.22, "PBEsol": 1.12, "RPBE": 1.16}, "top_over_the_element_eV": {"r²SCAN": -0.01, "PBEsol": -0.26, "RPBE": 0.1}, "end_over_start_eV": {"r²SCAN": 0.82, "PBEsol": 0.59, "RPBE": 0.58}, "log10_of_the_hop's_rate_per_s": {"100 °C": {"r²SCAN": -3.5, "PBEsol": -2.3, "RPBE": -2.8, "spread": 1.2}, "400 °C": {"r²SCAN": 4.0, "PBEsol": 4.7, "RPBE": 4.5, "spread": 0.7}}, "in_r²SCAN": {"start's_distance_from_the_void_Å": 2.1, "at_the_start": {"neighbours": {"Ta": {"count": 10, "shortest_Å": 2.41, "mean_Å": 2.89}}, "charge_e": -1.48, "volume_Å³": 20.4, "moment_μB": 0.0, "atoms_near": "Ta -0.18 0.99 -2.19; Ta -1.53 0.23 2.09; Ta -1.47 -2.11 0.46; N -0.17 -1.72 1.99; Ta 1.41 1.11 1.97; Ta 0.49 -2.11 -1.69; Ta 2.85 -0.14 -0.16; Ta -0.62 2.87 0.48; Ta 1.92 2.43 -0.98; Ta 1.93 -1.86 2.05; Ta -2.82 1.70 -0.83; N 1.47 2.93 0.99; N -3.07 -1.13 1.44; N 2.60 -1.83 -1.65"}, "host_atoms_displaced_over_1_Å_at_the_start": {"N": 3}, "rise_in_the_cell's_pressure_on_insertion_GPa": 1.02, "estimated_change_at_a_relaxed_volume_eV": {"solution_energy": -0.02, "barrier": 0.0}, "at_the_top": {"neighbours": {"Ta": {"count": 8, "shortest_Å": 2.36, "mean_Å": 2.79}}, "charge_e": -1.48, "volume_Å³": 21.2, "moment_μB": 0.0, "atoms_near": "Ta 1.14 0.92 -1.85; Ta -0.27 -2.30 0.92; Ta -0.43 0.12 2.52; Ta -2.00 1.71 -0.42; Ta 0.49 2.70 0.78; Ta 1.60 -2.18 -1.29; N -1.93 -1.29 1.89; Ta -0.97 -0.77 -2.79; N 1.10 -1.88 2.37; Ta 2.43 0.82 2.17; Ta -3.10 -1.78 0.14; N -2.49 -1.87 -1.80"}, "moving_most_across_the_top": "the guest", "at_the_end": {"neighbours": {"Ta": {"count": 9, "shortest_Å": 2.41, "mean_Å": 2.89}}, "charge_e": -1.34, "volume_Å³": 20.8, "moment_μB": 0.0}, "jump_Å": 2.06, "neighbours_left_behind": 4, "other_atoms_that_moved_over_1_Å": ["N 1.1"], "band": [[0.0, 0.0], [0.4, 0.45], [1.2, 1.27], [1.8, 1.16], [2.0, 1.07], [2.0, 1.03], [2.1, 0.94]], "other_bands'_tops_eV": ["1.27", "1.27", "3.51", "1.66 (unfinished)"], "moved_with_spin": false, "rise_in_the_cell's_pressure_from_start_to_top_GPa": 0.02}}, {"cell": 2, "solution_energy_eV": {"r²SCAN": -0.28, "PBEsol": -0.23, "RPBE": -0.22}, "barrier_eV": {"r²SCAN": 1.95, "PBEsol": 1.9, "RPBE": 1.8}, "top_over_the_element_eV": {"r²SCAN": 1.67, "PBEsol": 1.67}, "end_over_start_eV": {"r²SCAN": 0.68, "PBEsol": 0.58, "RPBE": 0.54}, "log10_of_the_hop's_rate_per_s": {"100 °C": {"r²SCAN": -13.5, "PBEsol": -12.7, "RPBE": -11.4, "spread": 2.1}, "400 °C": {"r²SCAN": -1.5, "PBEsol": -1.1, "RPBE": -0.3, "spread": 1.2}}, "in_r²SCAN": {"start's_distance_from_the_void_Å": 0.1, "at_the_start": {"neighbours": {"Ta": {"count": 9, "shortest_Å": 2.49, "mean_Å": 2.73}}, "charge_e": -1.67, "volume_Å³": 19.1, "moment_μB": 0.0}, "host_atoms_displaced_over_1_Å_at_the_start": {}, "rise_in_the_cell's_pressure_on_insertion_GPa": 2.11, "estimated_change_at_a_relaxed_volume_eV": {"solution_energy": -0.09, "barrier": -0.1}, "at_the_top": {"neighbours": {"N": {"count": 1, "shortest_Å": 2.34, "mean_Å": 2.34}, "Ta": {"count": 9, "shortest_Å": 2.39, "mean_Å": 2.92}}, "charge_e": -1.25, "volume_Å³": 20.3, "moment_μB": 0.0}, "moving_most_across_the_top": "the guest", "at_the_end": {"neighbours": {"N": {"count": 1, "shortest_Å": 2.16, "mean_Å": 2.16}, "Ta": {"count": 8, "shortest_Å": 2.42, "mean_Å": 2.71}}, "charge_e": -1.34, "volume_Å³": 18.6, "moment_μB": 0.0}, "jump_Å": 3.1, "neighbours_left_behind": 6, "other_atoms_that_moved_over_1_Å": ["Ta 1.6", "N 1.1"], "band": [[0.0, 0.0], [0.2, 0.68], [0.2, 1.37], [0.1, 1.18], [0.1, 1.14], [0.6, 1.56], [1.3, 1.88], [2.0, 1.38], [2.4, 1.25], [2.8, 0.88], [3.1, 0.61]], "other_bands'_tops_eV": ["1.98", "2.21 (unfinished)", "2.42 (unfinished)"], "proposed_paths_that_gave_no_band": 1, "moved_with_spin": false, "rise_in_the_cell's_pressure_from_start_to_top_GPa": 1.0}}, {"cell": 2, "doubts": ["Some of these results are doubtful; see the notes after them."], "solution_energy_eV": {"PBEsol": 0.0, "RPBE": 0.19}, "barrier_eV": {"PBEsol": 1.02, "RPBE": 0.8}, "top_over_the_element_eV": {"PBEsol": 1.02, "RPBE": 0.98}, "end_over_start_eV": {"r²SCAN": -0.01, "PBEsol": 0.27, "RPBE": 0.09}, "log10_of_the_hop's_rate_per_s": {"100 °C": {"r²SCAN": 1.5, "PBEsol": -0.8, "RPBE": 2.1, "spread": 2.9}, "400 °C": {"r²SCAN": 6.9, "PBEsol": 5.5, "RPBE": 7.2, "spread": 1.7}}, "in_r²SCAN": {"start's_distance_from_the_void_Å": 0.6, "at_the_start": {"neighbours": {"N": {"count": 2, "shortest_Å": 2.11, "mean_Å": 2.33}, "Ta": {"count": 8, "shortest_Å": 2.48, "mean_Å": 2.8}}, "charge_e": -0.88, "volume_Å³": 18.5, "moment_μB": 0.0, "atoms_near": "N -0.67 -1.96 -0.37; Ta -0.84 1.01 -2.11; N 1.96 -1.11 -1.22; Ta 2.58 0.35 0.29; Ta -1.65 -1.32 1.56; Ta 0.60 0.67 2.51; Ta 1.29 -2.53 0.24; Ta 0.35 -1.68 -2.45; Ta 1.32 2.63 -0.61; Ta -2.49 -1.43 -1.26; N 2.02 2.10 1.31; N -1.50 0.47 2.79; N -3.24 -0.47 0.51; N -0.45 2.94 -1.69; N -2.74 2.18 -0.10; N -1.40 -0.82 -3.13; Ta 2.19 0.44 -2.79"}, "host_atoms_displaced_over_1_Å_at_the_start": {"N": 1}, "rise_in_the_cell's_pressure_on_insertion_GPa": 2.34, "estimated_change_at_a_relaxed_volume_eV": {"solution_energy": -0.11, "barrier": -0.05}, "at_the_top": {"neighbours": {"N": {"count": 2, "shortest_Å": 2.5, "mean_Å": 2.54}, "Ta": {"count": 9, "shortest_Å": 2.45, "mean_Å": 2.91}}, "charge_e": -1.03, "volume_Å³": 19.3, "moment_μB": 0.0, "atoms_near": "Ta 0.20 0.26 -2.42; N 0.31 2.10 -1.32; Ta -0.50 -2.07 1.32; N -0.55 -0.22 2.50; Ta -0.20 2.61 0.70; Ta -2.15 0.80 1.62; Ta 1.59 -0.01 2.36; N 0.22 -2.78 -0.63; Ta -1.67 -2.23 -1.33; Ta 2.33 1.89 -1.02; N -2.10 2.39 0.12; Ta -2.99 0.17 -1.30; Ta 3.30 -0.42 0.04; N 2.95 1.38 1.03; N 2.68 -1.78 -1.37"}, "moving_most_across_the_top": "N, 3.2 Å from the guest", "at_the_end": {"neighbours": {"N": {"count": 1, "shortest_Å": 2.41, "mean_Å": 2.41}, "Ta": {"count": 9, "shortest_Å": 2.5, "mean_Å": 2.85}}, "charge_e": -1.32, "volume_Å³": 20.6, "moment_μB": 0.0}, "jump_Å": 2.75, "neighbours_left_behind": 7, "other_atoms_that_moved_over_1_Å": ["N 2.2", "N 1.4", "N 1.0"], "band": [[0.0, 0.0], [1.0, 0.21], [1.3, 0.22], [1.3, -0.04], [1.1, 0.25], [1.3, 0.78], [1.3, 0.29], [1.3, -0.22], [1.4, -0.02], [2.2, 0.44], [2.8, 0.06]], "band's_warnings": ["neb_end_point"], "other_bands'_tops_eV": ["2.69 (unfinished)", "3.23 (unfinished)", "3.75 (unfinished)"], "moved_with_spin": false, "rise_in_the_cell's_pressure_from_start_to_top_GPa": 0.49}, "notes_on_the_results": {"doubts": ["The motion across the top is chiefly that of other atoms, so the barrier of the hopping atom's own step may differ."]}}, {"cell": 3, "solution_energy_eV": {"r²SCAN": -2.07, "PBEsol": -2.1, "RPBE": -1.85}, "barrier_eV": {"r²SCAN": 2.56, "PBEsol": 2.52, "RPBE": 2.42}, "top_over_the_element_eV": {"r²SCAN": 0.49, "RPBE": 0.57}, "end_over_start_eV": {"r²SCAN": 2.3, "PBEsol": 2.28, "RPBE": 2.19}, "log10_of_the_hop's_rate_per_s": {"100 °C": {"r²SCAN": -21.6, "PBEsol": -21.2, "RPBE": -19.8, "spread": 1.8}, "400 °C": {"r²SCAN": -6.0, "PBEsol": -5.7, "RPBE": -5.0, "spread": 1.0}}, "host_settled_in_another_run_by_eV": {"r²SCAN": 0.78}, "in_r²SCAN": {"start's_distance_from_the_void_Å": 0.2, "at_the_start": {"neighbours": {"N": {"count": 1, "shortest_Å": 2.17, "mean_Å": 2.17}, "Ta": {"count": 10, "shortest_Å": 2.59, "mean_Å": 2.88}}, "charge_e": -1.26, "volume_Å³": 19.5, "moment_μB": 0.0}, "host_atoms_displaced_over_1_Å_at_the_start": {"N": 3}, "rise_in_the_cell's_pressure_on_insertion_GPa": 0.73, "estimated_change_at_a_relaxed_volume_eV": {"solution_energy": -0.04, "barrier": -0.08}, "at_the_top": {"neighbours": {"N": {"count": 1, "shortest_Å": 2.28, "mean_Å": 2.28}, "Ta": {"count": 7, "shortest_Å": 2.38, "mean_Å": 2.87}}, "charge_e": -1.03, "volume_Å³": 21.1, "moment_μB": 0.0, "atoms_near": "N 1.27 0.26 -1.87; Ta -2.16 0.97 0.22; Ta 0.23 -1.27 2.14; Ta 2.40 -0.84 -0.56; Ta 1.54 2.17 -0.79; Ta -0.24 1.22 -2.85; N 3.14 0.89 0.49; Ta 2.10 1.13 2.33; Ta -0.65 1.10 3.14; N 2.36 -0.92 2.34; N -3.35 -0.58 0.64; N -1.90 2.24 1.95"}, "moving_most_across_the_top": "the guest", "at_the_end": {"neighbours": {"N": {"count": 1, "shortest_Å": 2.55, "mean_Å": 2.55}, "Ta": {"count": 8, "shortest_Å": 2.39, "mean_Å": 2.79}}, "charge_e": -1.27, "volume_Å³": 20.7, "moment_μB": 0.0}, "jump_Å": 2.15, "neighbours_left_behind": 6, "other_atoms_that_moved_over_1_Å": ["Ta 1.1"], "band": [[0.0, 0.0], [0.0, 0.16], [0.0, 0.11], [0.1, 0.18], [0.3, 0.55], [0.9, 1.95], [1.5, 2.52], [2.1, 2.31]], "other_bands'_tops_eV": ["2.52", "3.12 (unfinished)", "4.65 (unfinished)", "4.70 (unfinished)", "5.23 (unfinished)"], "moved_with_spin": false, "rise_in_the_cell's_pressure_from_start_to_top_GPa": 0.93}}, {"cell": 3, "took_the_site_of_a_host_atom": "N", "solution_energy_eV": {"PBEsol": -1.2, "RPBE": -0.94}, "barrier_eV": {"r²SCAN": 1.93, "PBEsol": 1.87, "RPBE": 1.69}, "top_over_the_element_eV": {"PBEsol": 0.67, "RPBE": 0.75}, "end_over_start_eV": {"r²SCAN": 1.69, "PBEsol": 1.61, "RPBE": 1.47}, "log10_of_the_hop's_rate_per_s": {"100 °C": {"r²SCAN": -13.2, "PBEsol": -12.4, "RPBE": -9.9, "spread": 3.3}, "400 °C": {"r²SCAN": -1.3, "PBEsol": -0.9, "RPBE": 0.5, "spread": 1.8}}, "in_r²SCAN": {"start's_distance_from_the_void_Å": 2.5, "at_the_start": {"neighbours": {"Ta": {"count": 8, "shortest_Å": 2.47, "mean_Å": 2.71}}, "charge_e": -1.48, "volume_Å³": 20.2, "moment_μB": 0.0}, "host_atoms_displaced_over_1_Å_at_the_start": {"N": 1, "Ta": 2}, "rise_in_the_cell's_pressure_on_insertion_GPa": 1.96, "estimated_change_at_a_relaxed_volume_eV": {"solution_energy": -0.08, "barrier": -0.08}, "at_the_top": {"neighbours": {"Ta": {"count": 9, "shortest_Å": 2.44, "mean_Å": 2.89}}, "charge_e": -1.19, "volume_Å³": 20.0, "moment_μB": 0.0, "atoms_near": "Ta 1.41 -0.61 1.89; Ta -1.01 -0.37 -2.23; N -0.26 -2.20 -1.33; Ta -0.87 2.40 -0.45; Ta -0.87 1.26 2.23; Ta -2.74 0.09 -0.13; N 1.84 -2.27 0.55; Ta 1.70 -1.74 -1.79; N 2.91 0.40 1.09; Ta 1.91 2.23 1.38; N -1.41 1.72 -2.42; N -2.47 1.95 1.01; Ta -1.98 -1.85 1.93; N -0.02 3.17 1.40; Ta 3.32 0.75 -0.88"}, "moving_most_across_the_top": "the guest", "at_the_end": {"neighbours": {"N": {"count": 1, "shortest_Å": 2.24, "mean_Å": 2.24}, "Ta": {"count": 9, "shortest_Å": 2.43, "mean_Å": 2.81}}, "charge_e": -1.17, "volume_Å³": 18.9, "moment_μB": 0.0}, "jump_Å": 2.38, "neighbours_left_behind": 4, "other_atoms_that_moved_over_1_Å": [], "band": [[0.0, 0.0], [0.1, 0.04], [0.2, 0.08], [0.4, 0.21], [0.6, 0.48], [0.8, 0.81], [1.1, 1.31], [1.4, 1.7], [1.6, 1.87], [2.0, 1.72], [2.4, 1.61]], "other_bands'_tops_eV": ["1.87", "1.87", "5.51 (unfinished)", "5.64 (unfinished)"], "moved_with_spin": false, "rise_in_the_cell's_pressure_from_start_to_top_GPa": 0.79}}], "run_times": ["a search for paths on the learned potential PET-MAD-S 1.6 (109 atoms): 4,072 s on 16 vCPUs (AMD EPYC).", "r²SCAN relaxations and elastic bands in our DFT code, for a guest in a void, 16 runs (109 atoms): 47 to 133 s each on one H200.", "searches for saddles and their ends with a learned potential, and not DFT, 9 runs (109 atoms): 41 to 107 s each on one shared H100.", "searches for lower electronic states, and single points in r²SCAN, PBEsol and RPBE, in our DFT code, 8 runs (108 to 109 atoms): 51 to 154 s each on one H200.", "r²SCAN relaxations and elastic bands in our DFT code, for a guest in a void, 3 runs (109 atoms): 32 to 109 s each on one H100.", "a search for paths on the learned potential PET-MAD-S 1.6, 3 runs (109 atoms): 1,001 to 1,480 s each on 4 vCPUs (AMD EPYC, Intel Xeon).", "searches for lower electronic states, and single points in r²SCAN, PBEsol and RPBE, in our DFT code, 2 runs (108 to 109 atoms): 56 to 141 s each on one H100.", "r²SCAN relaxation of an element's crystal in our DFT code (1 atoms): 9 s on 8 vCPUs (AMD EPYC).", "PBEsol relaxation of an element's crystal in our DFT code (1 atoms): 7 s on 8 vCPUs (AMD EPYC).", "RPBE relaxation of an element's crystal in our DFT code (1 atoms): 9 s on 8 vCPUs (AMD EPYC)."]}